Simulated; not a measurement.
{"material": "MoN on AlN(0001)", "family": "contacts to nitride semiconductors", "design": {"semiconductor": "AlN", "face": "(0001)", "contact": "MoN"}, "name": "MoN on AlN(0001)", "semiconductor": "AlN", "semiconductor_face": "(0001)", "contact": "MoN", "contact_structure": "rock salt", "contact_space_group": "Fm-3m", "spin": "none, so any magnetic order is left out", "terminating_element": null, "segregated_element": null, "method": "Periodic cells of alternating semiconductor and contact, each with two interfaces and its own orientation of the contact, which takes the strain. The learned potential PET-MAD chose each cell's endings and arrangement. Our DFT code then relaxed all but the semiconductor's middle in r²SCAN (PAW, 480 eV). A barrier joins r²SCAN's Fermi level to the bulk's HSE06 band edges through the electrostatic potential in that middle, with spin–orbit coupling in the valence edge. It is the named face's, and the interface energy is the mean of that face's and the opposite one's. The interface energy is against the bulk semiconductor and a bulk supercell of the strained contact that is free to distort, at the chemical potentials given, which are in the middle of any range that is left free, and against the pure element for any added atoms. That supercell has the area in which the cell was searched, and is at least 8 Å thick. The interface energy with no reservoir has each cell at the potentials that favour it least, of those that the two crystals allow. A relaxation has settled once its forces are under 0.12 eV/Å and the next step promises under 0.03 eV, or once they are under 0.35 eV/Å and two steps have gained under 0.03 eV.", "check_against_measurements": {"summary": "This method failed its comparison with measurements on such contacts. Against published electron barriers of 13 contacts on GaN and AlN, it was 1.16 eV off (root mean square), though studies of n-type and p-type layers differ by more than that among themselves. Within one study, the difference between two contacts was 1.00 eV off, which is worse than the 0.42 eV of predicting none. AlGaN₂, BN, most compounds and interface energies are unchecked. That comparison came before the search was made to favour stoichiometric faces, and a rerun of most of its cases was still worse than predicting none. The calculated gaps of GaN and AlN are 3.15 and 5.61 eV, against a measured 3.43 (Liu et al., MRS Proceedings) and 6.02 (Physical Review B 82, 075208, 2010). So these values are this method's, and aren't known to be a real contact's.", "properties": {}}, "notes": ["with one cell, the barrier is that of the arrangement found, and another search could give a different one", "on this polar face the barrier is rough, as the potential's slope in the semiconductor's middle is followed in a straight line to the face", "every interface is clean and at 0 K; the search lets the outer 3 to 4 Å of each crystal mix, which for a reactive metal can take up most or all of the contact, as that may be only 11 Å thick", "the search is short and can miss the lowest arrangement, and the barriers have no image lowering or band bending", "the k-mesh is shifted to leave out the zone's centre, so states at a band's very edge aren't sampled; a negative barrier means that the Fermi level lies in the band, and its size is rough", "VASP supplied the band edges' small steps from the k-mesh to the true extrema, and the spin–orbit shift", "the search could add or remove outer atoms, so the element that meets the contact needn't be the one that usually ends this face"], "electron_barrier_eV": 2.89, "hole_barrier_eV": 2.72, "hse06_band_gap_eV": 5.61, "interface_energy_J_per_m2": 0.28, "interface_energy_with_no_reservoir_J_per_m2": 0.31, "values_are": "means over the cells", "cells_without_a_result": 0, "barrier_standard_error_eV": 0.27, "barrier_standard_error_is": "from the 0.27 eV by which such a contact's cells usually scatter", "chemical_potentials_against_the_elements_eV": {"Al": -3.18, "N": -0.08, "Mo": -0.08}, "cells": [{"contact_face": "(111)", "contact_strains_percent": [1.6, 1.6], "area_angstrom2": 25.1, "formula": "Al27Mo17N45", "electron_barrier_eV": 2.89, "hole_barrier_eV": 2.72, "interface_energy_J_per_m2": 0.28, "rough_electron_barrier_at_the_opposite_face_eV": 1.54, "k_mesh": [6, 6, 1], "largest_force_eV_per_angstrom": 0.197, "relaxation_settled": true, "thickest_mixed_layer_angstrom": 0.0, "contact_atoms": 32, "contact_atoms_over_3.6_angstrom_from_the_semiconductors": 19, "structure_from_the_learned_potential": {"lattice_angstrom": [[0.0, 5.38, 0.0], [-4.659, -2.69, 0.0], [0.271, -1.612, 37.255]], "species": ["Mo", "Mo", "Mo", "N", "N", "N", "Mo", "Mo", "N", "N", "N", "Al", "Al", "Al", "N", "N", "N", "Al", "Al", "Al", "N", "N", "N", "Al", "Al", "Al", "N", "N", "N", "Al", "Al", "Al", "N", "N", "N", "Al", "Al", "Al", "N", "N", "N", "Al", "Al", "Al", "N", "N", "N", "Al", "Al", "Al", "N", "N", "N", "Al", "Al", "Al", "N", "N", "N", "Al", "Al", "Al", "N", "N", "N", "Mo", "Mo", "Mo", "N", "N", "N", "Mo", "Mo", "Mo", "N", "N", "N", "Mo", "Mo", "Mo", "N", "N", "N", "Mo", "Mo", "Mo", "N", "N", "N"], "cartesian_positions_angstrom": [[-4.514, -2.609, -13.967], [-1.67, 2.774, -13.954], [-3.103, -0.158, -13.952], [-3.166, 1.705, -12.859], [-1.441, 4.475, -12.856], [-0.047, 1.888, -12.849], [-1.551, 0.899, -11.976], [-3.106, 3.586, -11.891], [-4.652, -2.61, -10.327], [-3.037, -0.048, -10.325], [-1.627, 2.653, -10.326], [-4.666, -0.835, -9.653], [-1.494, 4.456, -9.652], [-3.157, 1.753, -9.653], [-0.002, 1.808, -7.794], [-1.538, 4.476, -7.793], [-3.119, 1.783, -7.793], [-3.102, -0.004, -7.162], [-1.559, 2.686, -7.162], [-4.659, -2.684, -7.16], [-3.104, -0.002, -5.288], [-0.0, 0.001, -5.286], [-1.556, 2.688, -5.288], [-0.0, 1.794, -4.667], [-1.553, 4.482, -4.666], [-3.107, 1.792, -4.666], [0.0, 1.793, -2.781], [-1.553, 4.483, -2.781], [-3.106, 1.793, -2.781], [-3.106, 0.0, -2.193], [0.0, 0.0, -2.193], [-1.553, 2.69, -2.193], [-3.106, 0.0, -0.294], [0.0, 0.0, -0.294], [-1.553, 2.69, -0.294], [0.0, 1.793, 0.294], [-1.553, 4.483, 0.294], [-3.106, 1.793, 0.294], [0.0, 1.793, 2.193], [-1.553, 4.483, 2.193], [-3.106, 1.793, 2.193], [-3.106, 0.0, 2.781], [0.0, 0.0, 2.781], [-1.553, 2.69, 2.781], [-3.107, 0.001, 4.685], [0.0, 0.001, 4.682], [-1.553, 2.689, 4.684], [-0.0, 1.792, 5.27], [-1.552, 4.484, 5.266], [-3.108, 1.794, 5.27], [-1.55, 4.486, 7.169], [-4.658, -0.899, 7.179], [-3.108, 1.796, 7.178], [-3.102, -0.0, 7.748], [-1.552, 2.696, 7.748], [-0.004, -0.001, 7.762], [-3.099, -0.001, 9.656], [-1.551, 2.698, 9.657], [-0.007, 5.376, 9.685], [-3.094, 1.79, 10.217], [-4.657, -0.884, 10.218], [-1.571, -0.906, 10.266], [-3.021, 1.762, 12.127], [-4.643, -0.804, 12.127], [-1.643, -0.944, 12.21], [-4.573, 1.156, 13.116], [-1.287, 0.846, 13.116], [-3.252, -1.875, 13.349], [-3.496, -0.058, 14.529], [-1.802, 2.383, 14.531], [-0.65, -0.37, 14.728], [-0.176, 1.479, 15.554], [-3.47, 1.799, 15.554], [-2.154, -1.241, 15.775], [-2.237, 0.616, 17.004], [-4.07, -2.344, 17.208], [-0.594, 3.141, 17.008], [-0.893, -0.511, 18.402], [-2.225, 2.53, 18.056], [-3.584, -0.493, 18.048], [-4.11, 1.036, 19.521], [-1.16, 1.316, 19.518], [-2.987, -1.708, 19.655], [-2.49, 0.136, 20.573], [-4.502, -2.581, 20.726], [-1.133, 3.165, 20.585], [-1.334, -0.747, 22.156], [-2.793, 1.972, 21.863], [-4.402, -0.709, 22.001]]}, "structure_relaxed_in_r2scan": {"lattice_angstrom": [[0.0, 5.38, 0.0], [-4.659, -2.69, 0.0], [0.518, -1.511, 37.272]], "species": ["Mo", "Mo", "Mo", "N", "N", "N", "Mo", "Mo", "N", "N", "N", "Al", "Al", "Al", "N", "N", "N", "Al", "Al", "Al", "N", "N", "N", "Al", "Al", "Al", "N", "N", "N", "Al", "Al", "Al", "N", "N", "N", "Al", "Al", "Al", "N", "N", "N", "Al", "Al", "Al", "N", "N", "N", "Al", "Al", "Al", "N", "N", "N", "Al", "Al", "Al", "N", "N", "N", "Al", "Al", "Al", "N", "N", "N", "Mo", "Mo", "Mo", "N", "N", "N", "Mo", "Mo", "Mo", "N", "N", "N", "Mo", "Mo", "Mo", "N", "N", "N", "Mo", "Mo", "Mo", "N", "N", "N"], "cartesian_positions_angstrom": [[-4.434, -2.566, -14.031], [-1.663, 2.805, -14.007], [-3.117, -0.158, -13.974], [-3.144, 1.732, -12.834], [-1.431, 4.48, -12.866], [-0.042, 1.864, -12.806], [-1.565, 0.883, -11.991], [-3.083, 3.603, -11.958], [-4.663, -2.618, -10.261], [-3.041, -0.036, -10.269], [-1.619, 2.654, -10.269], [-4.663, -0.843, -9.655], [-1.504, 4.458, -9.647], [-3.154, 1.766, -9.653], [-0.0, 1.81, -7.758], [-1.541, 4.474, -7.754], [-3.121, 1.785, -7.758], [-3.101, -0.003, -7.166], [-1.56, 2.685, -7.167], [-4.66, -2.682, -7.168], [-3.102, -0.002, -5.271], [-0.001, 0.005, -5.272], [-1.557, 2.686, -5.271], [-0.0, 1.796, -4.676], [-1.551, 4.481, -4.677], [-3.109, 1.792, -4.677], [0.0, 1.793, -2.781], [-1.553, 4.483, -2.781], [-3.106, 1.793, -2.781], [-3.106, 0.0, -2.193], [0.0, 0.0, -2.193], [-1.553, 2.69, -2.193], [-3.106, 0.0, -0.294], [0.0, 0.0, -0.294], [-1.553, 2.69, -0.294], [0.0, 1.793, 0.294], [-1.553, 4.483, 0.294], [-3.106, 1.793, 0.294], [0.0, 1.793, 2.193], [-1.553, 4.483, 2.193], [-3.106, 1.793, 2.193], [-3.106, 0.0, 2.781], [0.0, 0.0, 2.781], [-1.553, 2.69, 2.781], [-3.096, 0.006, 4.675], [0.011, 0.005, 4.672], [-1.542, 2.694, 4.675], [0.011, 1.797, 5.274], [-1.541, 4.489, 5.271], [-3.096, 1.8, 5.274], [-1.532, 4.492, 7.161], [-4.639, -0.889, 7.167], [-3.088, 1.803, 7.167], [-3.083, 0.008, 7.76], [-1.533, 2.702, 7.761], [0.016, 0.007, 7.773], [-3.079, 0.01, 9.648], [-1.528, 2.705, 9.65], [0.018, 5.387, 9.671], [-3.073, 1.802, 10.239], [-4.632, -0.877, 10.239], [-1.544, -0.894, 10.269], [-3.02, 1.808, 12.122], [-4.596, -0.838, 12.122], [-1.556, -0.894, 12.166], [-4.54, 1.154, 13.13], [-1.264, 0.866, 13.131], [-3.17, -1.829, 13.369], [-3.422, -0.015, 14.534], [-1.7, 2.432, 14.514], [-0.57, -0.313, 14.674], [-0.099, 1.53, 15.633], [-3.392, 1.859, 15.564], [-2.051, -1.191, 15.74], [-2.019, 0.687, 16.95], [-3.891, -2.278, 17.222], [-0.415, 3.313, 16.952], [-0.717, -0.414, 18.394], [-2.046, 2.614, 18.015], [-3.428, -0.403, 17.995], [-3.895, 1.162, 19.495], [-0.92, 1.413, 19.514], [-2.75, -1.565, 19.61], [-2.24, 0.243, 20.62], [-4.252, -2.468, 20.675], [-0.913, 3.321, 20.591], [-1.043, -0.641, 22.168], [-2.5, 2.12, 21.83], [-4.123, -0.585, 22.03]]}}], "notes_on_the_results": {"notes": ["at this strain the contact's ideal crystal is unstable, and distorts in the cell as it does in the bulk; the interface energy is rough, since a thin film needn't distort just as that bulk does, and each 0.03 eV an atom between them is worth about 0.3 J/m², or 31% of a typical 1 J/m²", "the learned potential has this contact's own cell up to 44% from r²SCAN's, so its choice of cells is less sure"]}, "run_times": ["structure search with the learned potential PET-MAD, 2 runs (89 to 207 atoms): 590 to 610 s each on 16 vCPUs (AMD EPYC, Intel Xeon).", "r²SCAN relaxation in our DFT code (89 atoms): 204 s on 16 vCPUs (AMD EPYC).", "r²SCAN single point in our DFT code (89 atoms): 299 s on 16 vCPUs (AMD EPYC).", "relaxation of the strained bulk contact with the learned potential PET-MAD (2 atoms): 20 s on 4 vCPUs (Intel Xeon).", "relaxations of a shaken bulk supercell with the learned potential PET-MAD (24 atoms): 38 s on 16 vCPUs (AMD EPYC).", "r²SCAN relaxation of a bulk supercell of the contact in our DFT code (24 atoms): 52 s on 16 vCPUs (Intel Xeon).", "r²SCAN single point of a bulk supercell of the contact in our DFT code, 2 runs (24 atoms): 22 to 51 s each on 16 vCPUs (AMD EPYC, Intel Xeon).", "r²SCAN single points of the bulk references in our DFT code (2 atoms): 6 s on 16 vCPUs (AMD EPYC)."]}